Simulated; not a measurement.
{"material": "perovskite SrTiO₃ with 4 Ca for Sr in 8 formula units, with its cations in a quasi-random order, as a (110) film at +2% biaxial strain", "wanted": "its permittivity, soft modes and gap, as a capacitor's dielectric", "series": ["perovskite SrTiO₃ with 4 Ca for Sr in 8 formula units, with its cations in a quasi-random order, as a (hkl) film at +2% biaxial strain: the film's plane changes", "perovskite SrTiO₃ with 4 M for Sr in 8 formula units, with its cations in a quasi-random order, as a (110) film at +2% biaxial strain: M changes", "perovskite SrTiO₃ with 4 Ca for Sr in 8 formula units, with its cations in a quasi-random order, as a (110) film under biaxial strain: the strain changes"], "method": "Plane-wave PAW DFT in VASP 6.6.1 (a patched build, r10), at 0 K and without spin, in a neutral periodic cell, Sr₄Ca₄Ti₈O₂₄. It has a cutoff of 600 eV, mostly the GW potentials, a correction for Pulay stress, and 8 k-points, moved a quarter of a step off Γ. Its cations' order is the one in that cell whose pair correlations are nearest to a random alloy's. The learned potential PET-MAD searched for distortions from 33 shaken starts, and PBEsol relaxed its lowest 3 minima and went on from the lowest. As the cell repeats, its added Ca atoms form an endless network of sites under 4 Å apart. Each functional relaxed the atoms and the lattice itself, and went on downhill wherever a vibration at Γ was unstable, alone or with a strain, whose stiffness was taken from the learned potential. So only distortions with this cell's period were tried. The film is a bulk cell with no surfaces, which can stretch and shear out of its plane. Its strain is counted from the stress-free cell's lattice in the same functional, made cubic at its own volume, and is positive in tension. Force constants are by central differences: along all 117 directions in PBEsol, and along the soft and polar ones (18 in r²SCAN+rVV10 and 20 in the LDA) in the others, with PBEsol's between the rest. Optical permittivities and Born charges are by perturbation theory, which VASP doesn't have for meta-GGAs. So each permittivity that is labelled r²SCAN+rVV10 has that functional's structure and forces, but PBEsol's optical part and Born charges on that structure. For fields of 1 MV/cm, the atoms are relaxed at fixed strain under the field's forces on their zero-field Born charges, with the symmetry that the field leaves. Gaps are on a finer mesh through Γ. A hybrid's is for the r²SCAN+rVV10 structure, as PBEsol's gap there plus the hybrid's change from it on a coarse mesh. The dielectric-dependent hybrid is PBE0 with its share of exact exchange set to 1 over PBEsol's mean optical permittivity there.", "definitions": "Permittivities are relative and at fixed strain, for one domain with classical ions at 0 K, and have no part from moving walls, hopping defects or carriers. a, b and c are the conventional axes of the ideal perovskite structure, as this cell deforms them. Where it shears them, values along a, b and c are along the three perpendicular directions that lie nearest to them. A mean is a third of the trace. A numerical range is for every force constant being 0.1 eV/Å² stiffer or softer, and a permittivity is given as over a value where a direction that carries a dipole is too flat to resolve. The permittivity between two fields is the change in electric displacement over the change in field, each applied to the relaxed cell. An axis's soft mode is the lowest transverse vibration that gives at least a tenth of the ions' permittivity along it, or else the one that gives most. Where several give about a tenth, a slight change in the forces can change which that is. Even with no strain, a film's plane can split equal vibrations, and so their share. A negative frequency is an imaginary one. A polar distortion is one that allows a polarisation which the ions on their ideal sites wouldn't, and may be only a dopant's off-centring. Shifts are from the nearest ideal sites, less the anions' mean shift. Their polarisation has no part from the electrons, and includes that of the atoms that move around a dopant or vacancy, which isn't ferroelectricity. Space groups hold within 0.012 Å, and coordinations are Hoppe's effective ones. A cell's framework is the bonds of the cations on Ti's sites, up to 1.3 times each one's mean length. The cell counts as its phase while it keeps most of the ideal framework's bonds, gains few others, and keeps roughly its shape, so it may be tilted, distorted, or rebuilt around a dopant.", "known_errors": ["Against measurements, where the first method is judged by marks that were set beforehand. In these checks alone, a cell with any polar distortion counts as having a 1/ε of 0, since none of the measured crystals is ferroelectric.", "1/ε of titanates and KTaO₃ at room temperature, in r²SCAN+rVV10, PBEsol and the LDA: 5 values are off by a mean 46%, 61% and 32%, or with signs −43%, −61% and −12% (mark 20%). That misses. Scored again afterwards, with each polar cell's own permittivity: 5 values are off by a mean 36%, 42% and 32%, or with signs −33%, −41% and −12%.", "1/ε of rutile, titanates and BaZrO₃ under 50 K, in r²SCAN+rVV10, PBEsol and the LDA: 6 values are off by a mean 32%, 49% and 31%, or with signs −27%, −49% and −2.7% (mark 20%). That misses.", "1/ε between undoped oxides or their axes, in r²SCAN+rVV10, PBEsol and the LDA: 20 changes are off by 23%, 24% and 26% of their mean size (mark 50%); the sign is right in 20, 20 and 20 of 20 (mark 80%). That passes. Scored again afterwards, with each polar cell's own permittivity: 20 changes are off by 24%, 26% and 26% of their mean size; the sign is right in 20, 19 and 20 of 20.", "1/ε with doping or alloying, in rutile, perovskites and MgO, where Al in rutile has only a sign, in r²SCAN+rVV10, PBEsol and the LDA: 7 changes are off by 132%, 122% and 136% of their mean size (mark 50%); the sign is right in 8, 5 and 7 of 10 (mark 80%). That misses. Scored again afterwards, with each polar cell's own permittivity: 7 changes are off by 62%, 72% and 63% of their mean size; the sign is right in 8, 6 and 7 of 10.", "Whether a crystal, alloy or strained film is ferroelectric when cold, in r²SCAN+rVV10, PBEsol and the LDA: it's right in 17, 15 and 17 of 19 (mark 80%). That passes.", "Anatase's soft mode under strain, with no measurement on strained rutile, in r²SCAN+rVV10, PBEsol and the LDA: 3 changes are off by 113%, 121% and 62% of their mean size (mark 50%); the sign is right in 3, 3 and 3 of 3 (mark 100%). That misses.", "SrTiO₃'s permittivity between ±1 MV/cm at room temperature, from a fit that is probably extrapolated, and which of two directions in rutile a field lowers more, in r²SCAN+rVV10, PBEsol and the LDA: 1 value is off by 39%, 54% and 17%, or with signs 39%, 54% and 17% (mark 30%); the sign is right in 1, 1 and 1 of 1 (mark 100%). That misses.", "Undoped oxides' soft modes at room temperature, in r²SCAN+rVV10, PBEsol and the LDA: 11 values are off by a mean 17%, 27% and 15%, or with signs −14%, −27% and −9% (mark 15%). That misses.", "Lattice constants from rutile to RuO₂, IrO₂ and SnO₂, in r²SCAN+rVV10, PBEsol and the LDA: 6 changes are off by 10%, 17% and 16% of their mean size (mark 20%); the sign is right in 6, 6 and 6 of 6 (mark 100%). That passes.", "Undoped oxides' lattice constants at room temperature, in r²SCAN+rVV10, PBEsol and the LDA: 12 values are off by a mean 0.2%, 0.3% and 1.2%, or with signs −0.2%, −0.3% and −1.2% (mark 0.5%). That passes.", "Undoped oxides' optical permittivity, which for the first method is PBEsol's on its structure, in r²SCAN+rVV10, PBEsol and the LDA: 7 values are off by a mean 15%, 16% and 15%, or with signs 15%, 16% and 15% (mark 10%). That misses.", "Undoped oxides' gaps, mostly optical ones, in HSE06, the dielectric-dependent hybrid, r²SCAN+rVV10, PBEsol and the LDA: 18 values are off by a mean 8%, 6%, 29%, 42% and 40%, or with signs −2.6%, 3.0%, −29%, −42% and −40% (mark 10%); 11 changes are off by 38%, 20%, 38%, 48% and 43% of their mean size (mark 50%); the sign is right in 10, 11, 10, 9 and 10 of 11 (mark 80%). That passes.", "Undoped SrTiO₃ is slightly ferroelectric here in r²SCAN+rVV10 and PBEsol, but not in the LDA, so a change that undoes this can raise its permittivity. The real crystal isn't polar even when cold, because of its ions' quantum motion, which is left out here.", "A ferroelectric cell's permittivity is that of one frozen domain. So a dopant or strain that makes it more polar can lower it here, and yet raise it at room temperature, by bringing the Curie point nearer. No such permittivity has a check against measurements.", "A finer k-mesh moved a soft mode's force constant by up to 0.1 eV/Å² in rutile, anatase and SrTiO₃, which is about 3% of a permittivity of 100, and 30% of one of 1,000. Equivalent axes can differ by as much. Four cases were repeated whole on finer meshes, which moved their gaps by under 1%.", "In the first 63 repeats in Quantum ESPRESSO, with other potentials, PBEsol's 1/ε differed by a median 3%. Soft crystals differed more: KTaO₃'s permittivity was about 330 here and 2,500 there, and BaO's 109 and 75.", "A doped cell is one arrangement, and not an average over them. So the arrangement, and the cell's shape, can decide the sign of a change, and of a trend with the share.", "The learned potential slightly favours polar forms. Of the first 135 cells that were searched again from another seed, two ended lower, by 1 and 4 meV per formula unit. "], "doubts": ["Some of these results are doubtful; see the notes after them."], "static_permittivity_along_a_b_c": {"r²SCAN+rVV10": [43.3, 150, 141], "PBEsol": [43.0, 147, 122], "LDA": [49.6, 153, 321]}, "principal_static_permittivities": {"r²SCAN+rVV10": [37.2, 109, 189], "PBEsol": [37.2, 99.8, 176], "LDA": [45.2, 138, 339]}, "optical_permittivity_along_a_b_c": {"PBEsol on the r²SCAN+rVV10 structure": [5.47, 5.97, 5.8], "PBEsol": [5.43, 5.93, 5.74], "LDA": [5.66, 6.08, 6.02]}, "normal to the film": {"static_permittivity's_numerical_range": {"r²SCAN+rVV10": [86.0, 110], "PBEsol": [83.1, 107], "LDA": [88.2, 112]}, "permittivity_between_fields_of_±1_MV_per_cm": {"r²SCAN+rVV10": 106, "PBEsol": 112, "LDA": 137}, "polarisation_gained_in_each_field_uC_per_cm2": {"r²SCAN+rVV10": [7.19, 11.46], "PBEsol": [7.0, 12.57], "LDA": [7.47, 16.55]}, "energy_stored_in_each_field_J_per_cm3": {"r²SCAN+rVV10": [3.48, 6.31], "PBEsol": [3.35, 7.42], "LDA": [3.6, 10.1]}}, "soft_mode_along_a_b_c_per_cm": {"r²SCAN+rVV10": [87, 53, 64], "PBEsol": [84, 50, 66], "LDA": [79, 52, 70]}, "its_share_of_the_ions'_permittivity": {"r²SCAN+rVV10": [0.2, 0.15, 0.17], "PBEsol": [0.14, 0.26, 0.17], "LDA": [0.22, 0.39, 0.54]}, "the_cell's_lowest_and_highest_optical_vibration_per_cm": {"PBEsol": [50, 794]}, "gap_eV": {"r²SCAN+rVV10": 2.59, "PBEsol": 2.24, "LDA": 2.13, "HSE06": 3.74, "dielectric-dependent hybrid": 3.78}, "dielectric-dependent_hybrid's_share_of_exact_exchange": 0.174, "space_group": {"r²SCAN+rVV10": "P1, with a polar distortion", "PBEsol": "P1, with a polar distortion", "LDA": "P1, with a polar distortion"}, "a_b_c_A": {"r²SCAN+rVV10": [3.923, 3.848, 3.945], "PBEsol": [3.924, 3.838, 3.94], "LDA": [3.867, 3.808, 3.899]}, "angles_deg": {"r²SCAN+rVV10": [90.1, 90.1, 91.8], "PBEsol": [90.1, 90.1, 91.8], "LDA": [90.0, 90.0, 91.8]}, "volume_per_formula_unit_A3": {"r²SCAN+rVV10": 59.53, "PBEsol": 59.32, "LDA": 57.39}, "mean_polar_shift_of_Ti_along_a_b_c_A": {"r²SCAN+rVV10": [-0.158, 0.044, 0.075], "PBEsol": [-0.166, 0.044, 0.083], "LDA": [-0.14, 0.042, 0.044]}, "mean_angle_at_the_anions_that_join_octahedra_deg": {"r²SCAN+rVV10": 161.1, "PBEsol": 160.3, "LDA": 160.2}, "as_a_film": {"normal_along_a_b_c": [0.7, 0.71, 0.0], "mean_stress_in_the_plane_GPa": {"r²SCAN+rVV10": 6.5, "PBEsol": 6.1, "LDA": 6.9}, "energy_over_the_stress-free_cell_meV_per_formula_unit": {"r²SCAN+rVV10": 57.7, "PBEsol": 54.6, "LDA": 55.7}}, "what_explains_them_in_r²SCAN+rVV10": {"by_element": {"Sr": {"mean_bond_A": 2.701, "shortest_bond_A": 2.471, "coordination": 10.2, "largest_shift_A": 0.2, "mean_PBEsol_born_charge_along_a_b_c_e": [2.64, 2.52, 2.51]}, "Ca": {"mean_bond_A": 2.534, "shortest_bond_A": 2.37, "coordination": 8.1, "largest_shift_A": 0.48, "mean_PBEsol_born_charge_along_a_b_c_e": [2.49, 2.51, 2.6]}, "Ti": {"mean_bond_A": 1.943, "shortest_bond_A": 1.814, "coordination": 5.4, "largest_shift_A": 0.22, "mean_PBEsol_born_charge_along_a_b_c_e": [5.75, 6.68, 6.29]}, "O": {"largest_shift_A": 0.4, "mean_PBEsol_born_charge_along_a_b_c_e": [-2.77, -3.06, -2.95]}}, "framework's_bonds": {"ideal": 48, "lost": 0, "new": 0}, "valence_edge": {"over_the_mean_potential_at_the_oxygen_cores_eV": 122.14, "elements'_shares": {"O": 0.98}}, "conduction_edge": {"over_the_mean_potential_at_the_oxygen_cores_eV": 124.74, "elements'_shares": {"Ti": 0.92, "O": 0.05}}}, "changes": {"from": "perovskite SrTiO₃ with 4 Ca for Sr in 8 formula units, with its cations in a quasi-random order, as a (110) film at 0% biaxial strain", "1000 over the static permittivity normal to the film": {"r²SCAN+rVV10": 3.7, "PBEsol": 5.9, "LDA": 5.3, "methods_agree_on_the_sign": "yes"}, "1000 over the mean static permittivity": {"r²SCAN+rVV10": 3.0, "PBEsol": 5.1, "LDA": 0.2, "methods_agree_on_the_sign": "too close to tell"}, "the permittivity between fields of ±1 MV/cm normal to the film": {"r²SCAN+rVV10": -14.0, "PBEsol": -18.0, "LDA": 10.0, "methods_agree_on_the_sign": "no"}, "the gap, in eV": {"r²SCAN+rVV10": 0.13, "PBEsol": 0.16, "LDA": 0.04, "HSE06": 0.13, "dielectric-dependent hybrid": 0.18, "methods_agree_on_the_sign": "yes"}}, "r²SCAN+rVV10_structure": {"cell_A": [[7.844, -0.194, -0.009], [-0.045, 7.696, -0.009], [0.0, 0.0, 7.89]], "fractional_positions": {"Sr": "0.0061 0.0041 0.0009; 0.9994 0.0036 0.5049; 0.9858 0.5015 0.5044; 0.5040 0.0020 0.0052", "Ca": "0.9478 0.5009 0.0021; 0.4532 0.0037 0.5011; 0.4916 0.5009 0.0072; 0.4832 0.5169 0.5025", "Ti": "0.2425 0.2606 0.2527; 0.2452 0.2602 0.7599; 0.2394 0.7472 0.2518; 0.2426 0.7467 0.7611; 0.7365 0.2482 0.2624; 0.7334 0.2504 0.7495; 0.7377 0.7558 0.2618; 0.7346 0.7548 0.7508", "O": "0.2867 0.2460 0.9977; 0.0107 0.2856 0.2211; 0.2278 0.9967 0.2531; 0.2375 0.2571 0.4965; 0.0119 0.2853 0.7751; 0.2284 0.9963 0.7429; 0.2890 0.7491 0.9975; 0.0086 0.7111 0.2179; 0.3067 0.4993 0.2477; 0.2329 0.7382 0.4960; 0.0099 0.7101 0.7783; 0.3070 0.4992 0.7492; 0.7252 0.2737 0.9938; 0.5071 0.2089 0.2749; 0.7867 0.9986 0.2254; 0.7818 0.2328 0.4963; 0.5064 0.2088 0.7206; 0.7883 0.9982 0.7675; 0.7205 0.7232 0.9935; 0.5082 0.7848 0.2823; 0.7209 0.4977 0.2659; 0.7852 0.7598 0.4958; 0.5077 0.7843 0.7115; 0.7219 0.4976 0.7211"}}, "notes_on_the_results": {"doubts": ["The dopants have one of several orientations to the film, the same at every strain. In the stress-free cell, PBEsol's permittivity is 199 normal to this plane, and 82.5 to 240 over the planes that are equivalent without dopants or distortions.", "In PBEsol and the LDA a field of 1 MV/cm polarises it over 50% more than its static permittivity would, so it's probably driven into or near another form, and may not come back.", "In r²SCAN+rVV10, PBEsol and the LDA the cell is polar, so its permittivity may be a frozen ferroelectric's, and far from that at room temperature."]}, "run_times": ["a search with the learned potential PET-MAD, 2 runs (40 atoms): 148 to 325 s each on 16 vCPUs (AMD EPYC, Intel Xeon).", "PBEsol relaxation in VASP, 8 runs (40 atoms): 291 to 464 s each on 32 vCPUs (AMD EPYC, Intel Xeon).", "PBEsol forces on displaced atoms in VASP, 18 runs (40 atoms): 858 to 2,258 s each on 32 vCPUs (AMD EPYC, Intel Xeon).", "r²SCAN+rVV10 relaxation in VASP, 2 runs (40 atoms): 1,274 to 1,620 s each on 32 vCPUs (AMD EPYC).", "PBEsol permittivity and Born charges by perturbation theory in VASP, 3 runs (40 atoms): 1,333 to 4,122 s each on 32 vCPUs (AMD EPYC, Intel Xeon).", "r²SCAN+rVV10 forces on displaced atoms in VASP, 11 runs (40 atoms): 787 to 1,573 s each on 32 vCPUs (AMD EPYC, Intel Xeon).", "r²SCAN+rVV10 relaxation under constant forces in VASP, 4 runs (40 atoms): 892 to 1,566 s each on 32 vCPUs (AMD EPYC, Intel Xeon).", "r²SCAN+rVV10 levels on a fine mesh in VASP (40 atoms): 805 s on 32 vCPUs (AMD EPYC).", "PBEsol relaxation under constant forces in VASP, 2 runs (40 atoms): 485 to 611 s each on 32 vCPUs (AMD EPYC, Intel Xeon).", "PBEsol levels on a fine mesh in VASP, 3 runs (40 atoms): 393 to 520 s each on 32 vCPUs (AMD EPYC, Intel Xeon).", "LDA relaxation in VASP, 2 runs (40 atoms): 443 to 902 s each on 32 vCPUs (AMD EPYC, Intel Xeon).", "LDA forces on displaced atoms in VASP, 5 runs (40 atoms): 241 to 1,967 s each on 32 vCPUs (AMD EPYC).", "LDA permittivity and Born charges by perturbation theory in VASP (40 atoms): 1,449 s on 32 vCPUs (AMD EPYC).", "LDA relaxation under constant forces in VASP, 2 runs (40 atoms): 489 to 702 s each on 32 vCPUs (AMD EPYC, Intel Xeon).", "LDA levels on a fine mesh in VASP (40 atoms): 485 s on 32 vCPUs (AMD EPYC).", "HSE06 single point in VASP, 2 runs (40 atoms): 1,022 to 1,207 s each on 32 vCPUs (AMD EPYC).", "dielectric-dependent hybrid single point in VASP (40 atoms): 1,070 s on 32 vCPUs (AMD EPYC)."]}